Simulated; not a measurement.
{"formula": "BaZrS3", "space_group": "Pnma", "property": "orbital make-up of the electronic states", "method": {"name": "r²SCAN+rVV10, with Löwdin's projections of the states", "program": "our DFT code", "known_error": "In our tests on 61 crystals, our DFT code and VASP agreed within 0.05 eV on a centre and 1 point on a share nine times in ten, but another choice of orbitals often changes a share by 10 to 60% of itself, and typically moves a centre by 0.1 eV, or by 0.3 for an early metal's d and 0.7 for a metal's p."}, "notes": ["Our DFT code projects the states on free atoms' orbitals, made orthogonal by Löwdin's method, and our own script averages over energy, so counts and shares are approximate.", "A shell's centre is the mean energy of the middle 80% of its filled states, over all its element's atoms, and its marks are the means around their 10% and 90% points. Its count includes its share of the bonds, so a formally empty shell has one too.", "Energies are from the valence-band top, and states are counted down to −17 eV. A shell may have gaps between its marks, so its centre is a mean and needn't be a level. Weight in a distant band can pull a mark far out, and the centre too.", "The shares of the highest filled and the lowest empty state are means over any states that are degenerate with them. Those within 0.3 eV can differ, since a flatter band nearby can outweigh that state.", "The rest of the states lies in shells that aren't named, such as most elements' outer s, or in no orbital, as between the atoms. Most metals' empty p shells aren't projected on, so their neighbours' counts and shares take in part of that weight.", "The empty d shell of Ba is projected on for the shares, and not for the counts.", "The d shell of Ba is wide enough to take in part of the neighbours' states, so its weight in the filled states can be too high.", "These states are calculated without spin–orbit coupling, which would split Ba 5p.", "The remaining notes are on the crystal's structure and ground state.", "The gap in r²SCAN+rVV10 is typically 20 to 30% too narrow, by our tests."], "structure": {"cell": {"a": 7.098, "b": 9.993, "c": 7.012}, "sites": [["Ba", "4c", 0.0464, 0.25, 0.4902], ["Zr", "4a", 0, 0, 0], ["S", "4c", 0.4951, 0.25, 0.5629], ["S", "8d", 0.2108, 0.5328, 0.7108]], "relaxed_in": "r²SCAN+rVV10", "starting_structure": "a calculated one from the Materials Project"}, "values": {"filled_shells": {"Ba 5p": {"electrons_per_atom": 6.0, "centre_eV": -11.84, "lower_mark_eV": -12.6, "upper_mark_eV": -11.0}, "Zr 4d": {"electrons_per_atom": 2.7, "centre_eV": null, "lower_mark_eV": null, "upper_mark_eV": -1.3}, "S 3p": {"electrons_per_atom": 4.9, "centre_eV": -1.86, "lower_mark_eV": -3.5, "upper_mark_eV": -0.4}}, "shares_within_0.3_eV_of_the_valence_band_top_percent": {"S 3p": 92, "Ba 5d": 4, "Zr 4d": 2, "the rest": 3}, "shares_within_0.3_eV_of_the_conduction_band_bottom_percent": {"Zr 4d": 86, "S 3p": 6, "Ba 5d": 4, "the rest": 4}, "shares_of_the_highest_filled_state_percent": {"S 3p": 97, "Ba 5d": 1, "the rest": 2}, "shares_of_the_lowest_empty_state_percent": {"Zr 4d": 89, "Ba 5d": 7, "the rest": 4}}, "ground_state": {"method": "r²SCAN+rVV10", "program": "our DFT code", "energy_above_hull_meV_per_atom": 0, "magnetic_order": "none"}, "notes_on_the_results": {"notes": ["Part of Zr 4d lies far down, among the s bands, which pull its lower mark down to −10.0 eV, and can pull its centre too, which comes out at −3.26 eV, so neither is given as a value.", "The highest energy at which Ba 5p holds most of the states is −11.71 eV, with no empty range between that and the next filled states."]}, "run_times": {"this_property": ["Our DFT code, r²SCAN+rVV10 single point with density of states, 2 runs (20 atoms, 48 k-points, 384-point k-mesh for the density of states): 35 to 60 s each on 16 vCPUs.", "Of these, the runs added for the analysis of the shells used 9.3 vCPU-minutes.", "Of these, the runs added for the analysis of the band edges used 16 vCPU-minutes."]}}